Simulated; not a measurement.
{"property": "adsorption energy", "adsorbate": "SiH3(NSi2H6)", "adsorbate_name": "trisilylamine", "adsorbate_formula": "H9NSi3", "surface": "bare Pt(111)", "series": ["Adsorption of the monoaminosilanes on bare Pt(111), changing the amino group", "Adsorption of SiH3(NSi2H6) on the close-packed faces of bare metals, changing the metal"], "definition": "The energy of the slab with one adsorbate, less those of the relaxed clean slab and the free adsorbate, so that a negative one means binding. It has no zero-point, thermal or spin–orbit term.", "method": "Plane-wave PAW DFT, with a dipole correction and Gaussian smearing of 0.2 eV, extrapolated to none. r²SCAN+rVV10 relaxed the slabs at a cutoff of 570 eV with a Γ-centred 3×3 mesh. rev-vdW-DF2 and vdW-DF2 each relaxed the lowest structure and its references again, with no search of its own (so a looser form may be lower in it) and with the slab scaled to its own lattice, at 510 eV (570 for vdW-DF2). The free adsorbate is in a box, at Γ with 0.01 eV of smearing, relaxed from a conformer that the learned potential OrbMol chose. The DFT code's cutoffs are the middle of a smooth edge, and its single points have its search for lower electronic states. The slab's runs have no spin.", "slab": "The slab was cut from the bulk crystal, with 4 atomic layers. The lowest 2 are held at the bulk's places. Its cell has 64 Pt, and one adsorbate on one side, which is 0.94 per nm².", "search": "The learned potential PET-MAD with D3 and another learned potential proposed poses from 240 starts and 48 further moves. DFT took a few steps in 4 trials, and went on to relax 2. The search was for the whole molecule, and didn't look for its reactions, whose products may lie much lower. Starts were put in contact, so a barrier may lie between the gas and a structure here.", "known_errors": "Against 21 measured energies of atoms, CH₃, CO and NO on late transition metals, most at a higher coverage than ours, r²SCAN+rVV10 failed our check. It missed them by 0.55 eV on average (23% of their mean), always binding too strongly, and changes between like cases by 0.14 eV (38%). The other methods' errors in the energies were 20% in rev-vdW-DF2, 8% in vdW-DF2 and 8% in RPBE. For CO and NO alone r²SCAN+rVV10's error was 51%, and it put CO on another site on 4 of 5 metals where it is measured on top. None of those adsorbates had Si. Against the RPA on its own structures, on Cu, Ru, Mo and TiN, r²SCAN+rVV10 bound molecules more strongly by 0.42 eV on average (44%, in 38 cases), and atoms and radicals by 0.45 eV (12%, in 17). rev-vdW-DF2 did so by 21% and 13%. In 70 random cases, two searches that were at least as thorough as this one differed by over 0.05 eV in five (by up to 1.2 eV, or about 50%), and in a sixth only one of them found a minimum with the molecule whole. So a lower structure is missed in a few per cent or more. In 25 cases, 1.3 to 2 times the area moved the energy by 0.02 eV on average (1%), and 0.19 at most. On ten metallic faces two more held layers moved CO's and O's energies by 0.06 eV on average (2%), and by 0.13 at most.", "notes": ["The energies here count from the unsheared slab, with the crystal's own stacking."], "outcome": "No start stayed whole when DFT relaxed it, even one that began with no bond to the surface, so there is no value for the whole adsorbate. The rest is for the lowest product of those starts or of the same at other sites, which needn't be the lowest that there is.", "energy_of_that_product_eV": {"r²SCAN+rVV10": -7.6, "rev-vdW-DF2": -6.61, "vdW-DF2": -3.24}, "agreement": "The 3 functionals agree on the sign. They span 4.36 eV, or 57% of r²SCAN+rVV10's value.", "in_r²SCAN+rVV10": {"geometry": {"about": "A bond here is a distance within 0.4 Å of the sum of two covalent radii, or 0.3 Å with H.", "binding": "It is split into H3NSi3 (bonded to the surface's Pt) and 6 × H (bonded to the surface's Pt). Within the adsorbate 6 Si–H bonds opened.", "bonds_to_the_surface": {"adsorbate Si (which had bonds to 3 H and 1 N) to surface Pt": {"ang": [2.3, 2.3, 2.3, 2.3, 2.3, 2.3, 2.7, 2.7, 2.7], "bond_index_ICOBI": [0.62, 0.62, 0.62, 0.62, 0.62, 0.62, 0.12, 0.12, 0.12]}, "adsorbate H (which had bonds to 1 Si) to surface Pt": {"ang": [1.72, 1.72, 1.72, 1.73, 1.73, 1.73, 1.76, 1.76, 1.76, 1.76, 1.76, 1.76], "bond_index_ICOBI": [0.32, 0.32, 0.32, 0.32, 0.32, 0.32, 0.3, 0.3, 0.3, 0.3, 0.3, 0.3]}, "adsorbate N (which had bonds to 3 Si) to surface Pt": {"ang": [2.37], "bond_index_ICOBI": [0.17]}}, "height_of_its_lowest_Si_over_the_outermost_Pt_ang": 1.83, "its_most_changed_bonds_free_and_adsorbed_ang": {"Si–N": [[1.733, 1.799], [1.733, 1.799], [1.733, 1.799]]}, "largest_move_in_the_slab_but_for_H_ang": {"Pt": 0.25}, "shortest_distance_to_its_periodic_images_ang": 2.62}, "rVV10's_term_within_the_whole_eV": -0.85, "bader_charges_e": {"net_on_the_adsorbate's_atoms": 3.46, "at_its_closest_bonds_before_and_after": {"adsorbate H (which had bonds to 1 Si)": [-0.7, 0.0], "adsorbate Si (which had bonds to 3 H and 1 N)": [2.91, 2.55], "adsorbate N (which had bonds to 3 Si)": [-2.41, -2.21], "surface Pt": [-0.05, -0.51]}}, "dipole_of_the_free_adsorbate_debye": 0.01, "work_function_clean_and_covered_eV": [5.82, 4.83], "d_band_centre_of_the_clean_site_from_the_fermi_level_eV": {"Pt": -2.36}, "other_relaxed_structures": [{"binding": "It is split into H5NSi3 (bonded to the surface's Pt) and 4 × H (bonded to the surface's Pt). Within the adsorbate 4 Si–H bonds opened.", "energy_from_the_same_zero_eV": -5.82}], "structure": {"about": "In Å, from the slab's nearest atom, with z along the outward normal.", "cell_ang": [[11.102, 0.0, 0.0], [-5.551, 9.615, 0.0], [0.0, 0.0, 28.0]], "adsorbate": ["Si -4.32 -5.69 1.79", "H -4.91 -6.02 3.11", "H -4.90 -8.48 1.12", "H -7.03 -4.79 1.12", "Si -2.79 -3.03 1.79", "N -2.79 -4.80 2.11", "Si -1.26 -5.69 1.79", "H -2.79 -2.35 3.11", "H -0.66 -1.13 1.12", "H -4.92 -1.13 1.12", "H -0.67 -8.48 1.12", "H 1.45 -4.79 1.12", "H -0.67 -6.02 3.11"], "nearest_atoms_of_the_slab": ["Pt 0.00 0.00 0.00", "Pt -5.58 0.00 0.00", "Pt 2.76 -4.79 0.00", "Pt -1.41 -7.24 0.10", "Pt -4.17 -7.24 0.10", "Pt 0.02 -4.77 0.10", "Pt -4.22 -2.38 0.10", "Pt -5.60 -4.77 0.10", "Pt -1.36 -2.38 0.10", "Pt -2.79 -4.80 -0.26", "Pt 1.40 -2.38 -0.18", "Pt -2.79 -9.64 -0.18", "Pt -6.98 -2.38 -0.18", "Pt -6.99 -7.22 -0.18", "Pt -2.79 0.05 -0.18", "Pt 1.41 -7.22 -0.18", "Pt 1.37 -4.03 -2.37", "Pt -5.53 -1.58 -2.37", "Pt -6.95 -4.03 -2.37", "Pt -1.38 -8.79 -2.37", "Pt -0.04 -1.58 -2.37", "Pt -4.20 -8.79 -2.37"]}}, "as_the_other_functionals_relaxed_it": {"rev-vdW-DF2": {"lattice_longer_by_percent": 0.7, "bond_from_its_Si_to_Pt_ang": 2.32}, "vdW-DF2": {"lattice_longer_by_percent": 4.9, "bond_from_its_Si_to_Pt_ang": 2.35}}, "orbital_levels_from_the_vacuum_eV": {"about": "An empty level within 1.2 eV of the vacuum is left out.", "r²SCAN+rVV10": {"free_adsorbate": {"highest_filled": -6.68}}}, "runs_below": "They are those on the slab with its adsorbate, and any that ran out of memory. The references' had like inputs, and are left out with their warnings. The first steps were stopped after six on purpose, which the DFT code can call a failure.", "run_times": ["relaxations with a learned potential, and not DFT (77 atoms): 41 s on one shared H100.", "search for poses with the learned potential PET-MAD-S 1.6.0 and D3 (77 atoms): 897 s on 16 vCPUs (AMD EPYC).", "r²SCAN+rVV10 first steps from several poses in the DFT code (77 atoms): 1,198 s on 8 vCPUs (AMD EPYC).", "r²SCAN+rVV10 relaxation, 2 runs (77 atoms): 919 to 1,495 s each on 8 vCPUs (AMD EPYC, Intel Xeon).", "r²SCAN+rVV10 single point, 2 runs (77 atoms): 568 to 1,489 s each on 8 vCPUs (AMD EPYC, Intel Xeon).", "rev-vdW-DF2 relaxation (77 atoms): 362 s on 8 vCPUs (Intel Xeon).", "rev-vdW-DF2 single point (77 atoms): 101 s on 8 vCPUs (AMD EPYC).", "vdW-DF2 relaxation (77 atoms): 557 s on 8 vCPUs (Intel Xeon).", "vdW-DF2 single point (77 atoms): 68 s on 16 vCPUs (AMD EPYC)."]}